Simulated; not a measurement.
{"formula": "K2GeTe4", "space_group": "P2_1/c", "property": "orbital make-up of the electronic states", "method": {"name": "r²SCAN+rVV10, with Löwdin's projections of the states", "program": "our DFT code", "known_error": "In our tests on 61 crystals, our DFT code and VASP agreed within 0.05 eV on a centre and 1 point on a share nine times in ten, but another choice of orbitals often changes a share by 10 to 60% of itself, and typically moves a centre by 0.1 eV, or by 0.3 for an early metal's d and 0.7 for a metal's p."}, "notes": ["Our DFT code projects the states on free atoms' orbitals, made orthogonal by Löwdin's method, and our own script averages over energy, so counts and shares are approximate.", "A shell's centre is the mean energy of the middle 80% of its filled states, over all its element's atoms, and its marks are the means around their 10% and 90% points. Its count includes its share of the bonds, so a formally empty shell has one too.", "Energies are from the valence-band top, and states are counted down to −17 eV. A shell may have gaps between its marks, so its centre is a mean and needn't be a level. Weight in a distant band can pull a mark far out, and the centre too.", "The shares of the highest filled and the lowest empty state are means over any states that are degenerate with them. Those within 0.3 eV can differ, since a flatter band nearby can outweigh that state.", "The rest of the states lies in shells that aren't named, such as most elements' outer s, or in no orbital, as between the atoms. Most metals' empty p shells aren't projected on, so their neighbours' counts and shares take in part of that weight.", "These states are calculated without spin–orbit coupling, which would split Te 5p.", "The remaining notes are on the crystal's structure and ground state.", "The gap in r²SCAN+rVV10 is typically 20 to 30% too narrow, by our tests."], "caution": "The crystal's structure or ground state is in some doubt; see the notes after the results.", "values": {"filled_shells": {"K 3p": {"electrons_per_atom": 6.0, "centre_eV": -13.69, "lower_mark_eV": -13.8, "upper_mark_eV": -13.5}, "Ge 4s": {"electrons_per_atom": 1.4, "centre_eV": -9.0, "lower_mark_eV": -12.5, "upper_mark_eV": -5.9}, "Ge 4p": {"electrons_per_atom": 2.5, "centre_eV": null, "lower_mark_eV": null, "upper_mark_eV": -1.7}, "Te 5s": {"electrons_per_atom": 1.8, "centre_eV": -10.32, "lower_mark_eV": -12.5, "upper_mark_eV": -6.2}, "Te 5p": {"electrons_per_atom": 4.5, "centre_eV": -1.73, "lower_mark_eV": -4.5, "upper_mark_eV": -0.3}}, "shares_within_0.3_eV_of_the_valence_band_top_percent": {"Te 5p": 96, "Ge 4p": 1, "the rest": 3}, "shares_within_0.3_eV_of_the_conduction_band_bottom_percent": {"Te 5p": 65, "Ge 4s": 22, "Te 5s": 3, "Ge 4p": 2, "the rest": 8}, "shares_of_the_highest_filled_state_percent": {"Te 5p": 96, "Ge 4p": 2, "the rest": 2}, "shares_of_the_lowest_empty_state_percent": {"Te 5p": 59, "Ge 4s": 27, "Te 5s": 3, "Ge 4p": 1, "the rest": 10}}, "structure": {"cell": {"a": 12.653, "b": 8.472, "c": 9.876, "beta": 103.97}, "sites": [["K", "4e", 0.0456, 0.0615, 0.2102], ["K", "4e", 0.349, 0.0702, 0.6897], ["Ge", "4e", 0.2562, 0.6355, 0.5348], ["Te", "4e", 0.1145, 0.6557, 0.031], ["Te", "4e", 0.2027, 0.1452, 0.9517], ["Te", "4e", 0.3493, 0.5204, 0.7811], ["Te", "4e", 0.4314, 0.7313, 0.4546]], "relaxed_in": "r²SCAN+rVV10", "starting_structure": "a measured one from the Crystallography Open Database"}, "ground_state": {"method": "r²SCAN+rVV10", "program": "our DFT code", "energy_above_hull_meV_per_atom": 5, "magnetic_order": "none"}, "notes_on_the_results": {"notes": ["Part of Ge 4p lies far down, among the s bands, which pull its lower mark down to −10.5 eV, and can pull its centre too, which comes out at −4.40 eV, so neither is given as a value.", "The highest energy at which K 3p holds most of the states is −13.49 eV, and the next band begins 0.65 eV above that.", "The remaining notes are on the crystal's structure and ground state.", "Learned potentials relaxed some other structures of this formula and put them higher, and DFT didn't calculate them, so one may still be lower."]}, "run_times": {"this_property": ["Our DFT code, r²SCAN+rVV10 single point with density of states (28 atoms, 3×3×3 k-mesh, 210-point k-mesh for the density of states): 2.7 min on 16 vCPUs (AMD EPYC)."]}}